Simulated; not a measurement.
{"formula": "V2MoF8", "space_group": "C2/m", "property": "plasma frequency and Fermi velocity", "method": {"name": "r²SCAN+U (U = 1 eV on V and 2.7 eV on Mo)", "program": "The DFT code and BoltzTraP2 26.3.1", "known_error": "In our tests on 28 metals, its plasma frequencies missed the measured ones by 13% in the median and were mostly too high, most of all in the magnets Fe and FeSn, at 1.7 and 2.6 times the measured."}, "notes": ["BoltzTraP2 interpolated the bands from 553 irreducible k-points. The sums over the Fermi surface are at 300 K, without spin–orbit coupling. The plasma frequency is Drude's, unscreened. All electrons are taken to have one mean free path λ, which isn't calculated. Correlations that make electrons heavier are left out.", "These figures depend on the U, and this method can leave a real Mott insulator metallic.", "These are the figures of the magnetic order that is given, and can change much with that order.", "The remaining notes are on the crystal's structure and ground state.", "r²SCAN+U can choose the wrong magnetic order, or give one to a crystal that really has none."], "caution": "Some of these results are doubtful; see the notes after them.", "structure": {"cell": {"a": 9.659, "b": 6.962, "c": 4.182, "beta": 90.98}, "sites": [["V", "4i", 0.38, 0, 0.7494], ["Mo", "2a", 0, 0, 0], ["F", "4i", 0.18, 0, 0.7447], ["F", "4i", 0.4068, 0, 0.2477], ["F", "8j", 0.1013, 0.2192, 0.243]], "relaxed_in": "r²SCAN+U (U = 1 eV on V and 2.7 eV on Mo)", "starting_structure": "a calculated one from the Alexandria database"}, "values": {"plasma_frequency_eV": 0.4, "rms_fermi_velocity_1e5_m_per_s": 0.34, "resistivity_times_mean_free_path_1e-16_ohm_m2": 107, "lowest_plasma_frequency_eV": 0.01, "highest_plasma_frequency_eV": 0.54, "resistivity_times_mean_free_path_along_best_axis_1e-16_ohm_m2": 63.8, "resistivity_times_mean_free_path_along_worst_axis_1e-16_ohm_m2": null}, "ground_state": {"method": "r²SCAN+U", "program": "dft", "energy_above_hull_meV_per_atom": 70, "magnetic_order": "antiferromagnetic", "kind_of_order_is_decided_in_this_method": false}, "notes_on_the_results": {"notes": ["The plasma frequency is 0.54 eV along a, 0.45 along b and 0.01 along c, with a root mean square of 0.40. On their own k-mesh, these sums have 0.70 states per eV and atom at the Fermi level.", "The resistivity times λ is 63.8 × 10⁻¹⁶ Ω m² along a, 80.1 along b and over 100000 along c, with a harmonic mean of 107. A product of over 999 isn't given as a value, since it is only rough, and the k-mesh's noise can make it far too low.", "A plasma frequency under 0.2 eV may be mostly the k-mesh's noise.", "The remaining notes are on the crystal's structure and ground state.", "The lowest calculated mixture of competing phases rests on the fitted energy of Mo, with which that metal's compounds are usually off by 0.1 eV for each of its atoms, and seldom by over 0.3. Alloys and other metal-rich compounds of Mo are left out in r²SCAN+U, and one of them might lower the mixture.", "The magnetic order is undecided, since the lowest states are too close to rank with confidence.", "The ground state's Fermi level lies less than 0.1 eV above a gap of about 0.9 eV, with 2 electrons between them for every 22 atoms, and about 0.1 eV below a gap of about 2.4 eV, with 2 holes between them for every 22 atoms.", "The crystal comes out as a metal with its U, which suits insulators: a U favours moments, and an order of charges or orbitals that would open a gap can be missed."]}, "run_times": {"this_property": ["r²SCAN+U single point with band energies, 5 runs (22 atoms, 294 k-points, spin-polarised): from 29 s (bands at 82 k-points) to 80 s (bands at 320 k-points) on 16 vCPUs (AMD EPYC), summing to 5.1 min.", "BoltzTraP2, band interpolation and Boltzmann transport, 3 runs (22 atoms, 4 bands): from 2 s (82 irreducible k-points) to 3 s (553 irreducible k-points) on 4 vCPUs (Intel Xeon), summing to 7 s.", "Together these used 83 vCPU-minutes."]}}